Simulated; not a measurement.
{"material": "amorphous Sb₁₈Ga₁₃Te₄₅.₅Se₂₃.₅", "family": "chalcogenide glasses", "design": {"Ge": 0, "As": 0, "Sb": 18, "Si": 0, "Ga": 13, "chalcogens": {"Te": 66, "Se": 34}}, "nominal_atomic_percent": {"Sb": 18, "Ga": 13, "Te": 45.54, "Se": 23.46}, "method": "One small cell of this glass, which a learned potential quenched from the melt. r²SCAN-D3 in the DFT code relaxed the atoms without spin, in a cell whose volume the potential had set, and HSE06 was run on the result. A gap lies between a cell's highest filled and lowest empty levels at Γ. The gap without tail states leaves about four orbitals per hundred atoms out of each band. The formation energy is from the elements' crystals, with no correction. The quench is many orders of magnitude faster than any real melt's, and the glass has no hydrogen or pores, so a deposited film may be denser or lighter. This composition may crystallise or unmix when it is really melted. In tests r²SCAN-D3 lowered the potential's resting cells by 20 to 75 meV/atom, so the potential's structures are approximate. No glass with Sb and without Ge was compared with measurements. In such selenides this potential has given Sb four Se at 2.72 Å, where measured Ge–Ga–Sb–Se glasses have three at 2.58 Å, so this network may be its artefact.", "check_against_measurements": "None of these values has been checked against measurements.", "atoms_in_the_cell": {"Ga": 10, "Sb": 14, "Se": 18, "Te": 36}, "shows_crystalline_order": false, "formation_energy_ev_per_atom": -0.167, "r2scan_gap_ev": 0.564, "r2scan_gap_without_tail_states_ev": 1.124, "hse06_gap_ev": 0.864, "hse06_gap_without_tail_states_ev": 1.473, "relaxation": {"converged": true, "steps": 19, "energy_change_ev": -3.128, "largest_force_left_ev_per_angstrom": 0.047}, "structure_from_the_learned_potential": {"cubic_cell_side_angstrom": 13.638, "positions_angstrom": {"Ga": [[4.31, 1.92, 9.839], [2.977, 5.521, 12.62], [0.922, 4.664, 4.185], [7.968, 0.569, 11.456], [6.021, 12.209, 8.745], [3.271, 9.86, 5.009], [1.64, 8.996, 12.135], [13.274, 9.628, 5.398], [13.226, 6.015, 11.084], [0.197, 6.534, 1.136]], "Sb": [[10.475, 2.754, 5.044], [9.018, 1.488, 1.937], [2.289, 12.645, 7.236], [10.941, 7.032, 8.59], [9.546, 9.576, 7.671], [4.62, 12.22, 12.672], [7.212, 5.045, 7.291], [6.877, 8.128, 10.217], [10.087, 10.873, 3.254], [3.553, 3.544, 6.364], [6.989, 13.328, 5.318], [1.445, 10.864, 1.607], [8.332, 6.146, 3.199], [11.886, 11.122, 10.703]], "Se": [[11.752, 7.908, 10.926], [11.581, 11.18, 8.154], [1.898, 6.878, 10.892], [1.965, 5.55, 6.147], [12.882, 6.079, 3.267], [11.854, 0.122, 10.737], [8.241, 13.126, 9.272], [8.685, 10.001, 10.106], [11.009, 8.996, 4.845], [2.644, 6.643, 1.132], [4.826, 10.937, 10.375], [6.445, 11.088, 6.67], [11.165, 2.826, 2.419], [1.34, 8.984, 3.744], [7.913, 2.472, 4.108], [4.613, 0.437, 7.921], [3.297, 12.267, 4.864], [5.615, 1.222, 11.769]], "Te": [[5.504, 5.432, 11.953], [3.743, 9.509, 0.053], [9.947, 5.545, 5.593], [2.342, 3.023, 13.083], [8.74, 5.912, 10.052], [7.59, 8.77, 4.158], [6.438, 12.06, 2.799], [5.258, 0.666, 1.738], [3.105, 1.355, 3.421], [13.233, 12.262, 5.478], [11.643, 13.475, 13.298], [6.568, 7.886, 7.398], [0.444, 8.545, 7.65], [5.62, 4.946, 4.894], [9.748, 12.776, 5.324], [13.256, 9.065, 0.253], [8.17, 3.598, 0.261], [0.975, 1.71, 7.391], [9.016, 12.504, 13.245], [2.908, 4.046, 2.455], [1.8, 12.893, 12.81], [12.591, 12.435, 2.697], [6.225, 6.772, 0.75], [12.778, 4.655, 8.922], [8.19, 8.51, 13.551], [10.211, 7.382, 1.419], [0.022, 2.181, 4.753], [9.43, 2.765, 11.608], [4.923, 8.455, 3.552], [3.077, 9.311, 7.556], [12.745, 4.709, 13.245], [7.708, 1.908, 7.932], [10.379, 2.498, 8.122], [1.753, 2.121, 10.451], [1.166, 11.129, 10.557], [4.63, 4.42, 8.908]]}}, "structure_relaxed_by_dft": {"cubic_cell_side_angstrom": 13.638, "positions_angstrom": {"Ga": [[4.057, 2.046, 9.662], [3.068, 5.619, 12.629], [1.009, 4.407, 3.897], [7.379, 0.884, 11.504], [5.801, 12.296, 8.799], [3.646, 9.779, 5.282], [1.755, 9.137, 12.126], [13.522, 9.628, 5.266], [13.321, 6.237, 10.985], [0.473, 6.654, 1.236]], "Sb": [[10.438, 2.855, 5.372], [9.169, 1.436, 2.336], [2.06, 12.733, 7.029], [10.862, 7.186, 8.79], [9.326, 9.991, 7.734], [4.601, 12.274, 12.609], [7.277, 5.139, 7.562], [7.108, 8.079, 10.648], [10.238, 10.811, 3.052], [3.928, 3.472, 5.848], [6.634, 12.956, 4.999], [1.758, 10.807, 1.754], [8.266, 5.617, 3.598], [11.945, 11.236, 10.92]], "Se": [[11.849, 8.125, 11.013], [11.388, 11.622, 8.418], [2.005, 7.033, 10.916], [2.117, 5.273, 5.834], [13.096, 6.098, 3.29], [12.034, 0.159, 11.673], [7.909, 13.34, 9.433], [8.824, 10.044, 10.257], [11.416, 8.874, 4.294], [2.872, 6.518, 1.225], [4.783, 10.875, 10.386], [6.578, 11.043, 6.862], [11.217, 3.016, 2.589], [1.779, 8.978, 3.811], [7.809, 2.791, 4.278], [4.448, 0.426, 7.915], [3.505, 12.196, 4.964], [5.058, 1.51, 11.755]], "Te": [[5.58, 5.236, 12.096], [3.905, 9.564, 13.568], [10.148, 5.675, 5.729], [1.79, 3.287, 12.66], [8.837, 5.83, 10.238], [8.243, 8.67, 4.399], [5.804, 11.629, 2.573], [5.316, 0.807, 1.791], [2.596, 0.753, 2.325], [13.107, 12.222, 5.467], [10.553, 13.127, 13.628], [6.644, 7.902, 7.818], [0.484, 8.916, 7.695], [5.758, 5.721, 5.026], [9.544, 12.619, 5.14], [13.47, 9.142, 0.355], [7.974, 3.273, 0.602], [1.466, 1.826, 6.695], [7.858, 12.456, 13.066], [2.842, 3.587, 2.166], [1.7, 12.961, 12.735], [12.79, 12.362, 2.694], [6.326, 6.655, 0.782], [12.722, 5.022, 8.776], [8.601, 8.059, 0.104], [10.667, 6.586, 1.139], [13.272, 2.196, 4.42], [9.171, 2.702, 11.818], [5.551, 8.859, 3.611], [3.276, 8.578, 7.533], [12.838, 4.893, 13.241], [7.755, 1.514, 7.568], [10.166, 2.608, 8.39], [1.455, 2.566, 9.915], [1.219, 11.188, 10.499], [4.55, 4.435, 8.571]]}}, "run_times": ["a learned potential's quench at 0.5 K/ps in LAMMPS, 4 melts to a run, 4 runs (400 to 401 atoms): 7,605 to 7,647 s each on 4 vCPUs (AMD EPYC).", "a learned potential's quench of 6 small cells in LAMMPS (79 atoms): 231 s on 4 vCPUs (AMD EPYC).", "r²SCAN-D3 relaxation, 6 runs (78 to 82 atoms): 176 to 790 s each on 16 vCPUs (AMD EPYC, Intel Xeon).", "r²SCAN-D3 single point, 6 runs (78 to 82 atoms): 9 to 32 s each on 16 vCPUs (AMD EPYC, Intel Xeon).", "HSE06 single point, 6 runs (78 to 82 atoms): 28 to 71 s each on 16 vCPUs (AMD EPYC, Intel Xeon)."]}